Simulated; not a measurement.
{"formula": "RuO(SO4)", "space_group": "C2/c", "property": "band gap", "method": {"name": "HSE06, without phonons or spin–orbit coupling", "program": "dft", "known_error": "In our one test on a magnet of a 4d or 5d metal HSE06's gap was about 2 eV wider than the measured one, and in 44 magnetic insulators of 3d metals it missed by 0.7 eV on average."}, "notes": ["Whether the gap is direct is judged in the zone of the magnetic cell, which is twice as large as the crystal's primitive cell and folds its bands.", "An atomic sphere holds only a third to three quarters of a 4d or 5d ion's spin.", "The remaining notes are on the crystal's structure and ground state.", "r²SCAN can choose the wrong magnetic order, or give one to a crystal that really has none."], "caution": "The crystal's structure or ground state is in some doubt; see the notes after the results.", "values": {"band_gap_eV": 2.16, "gap_type": "indirect", "least_direct_gap_eV": 2.3, "sizes_of_the_largest_moments_within_atomic_spheres_μB": {"Ru": 0.8}}, "structure": {"cell": {"a": 7.299, "b": 7.083, "c": 7.156, "beta": 119.5}, "sites": [["Ru", "4a", 0, 0, 0], ["S", "4e", 0, 0.3949, 0.25], ["O", "4e", 0, 0.9433, 0.25], ["O", "8f", 0.0139, 0.2803, 0.4292], ["O", "8f", 0.1807, 0.4734, 0.8326]], "relaxed_in": "r²SCAN", "starting_structure": "a calculated one from the Alexandria database"}, "ground_state": {"method": "r²SCAN", "program": "dft", "energy_above_hull_meV_per_atom": 9, "band_gap_eV": 0.85, "magnetic_order": "antiferromagnetic"}, "notes_on_the_results": {"notes": ["The remaining notes are on the crystal's structure and ground state.", "The crystal lies 9 meV per atom above another structure of this formula, one from our own calculations in space group C2/c too but with its atoms arranged differently.", "The ground state leaves out spin–orbit coupling, which is strong on Ru, and can change or remove the moments, and with them the order and any gap."]}, "run_times": {"this_property": ["HSE06 single point with band energies (28 atoms, 3×3×3 k-mesh, bands at 9 k-points, spin-polarised): 90 s on 16 vCPUs (AMD EPYC)."]}}